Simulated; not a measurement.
{"formula": "CsOH", "space_group": "Pnma", "property": "electronic permittivity and Born charges", "method": {"name": "HSE06 perturbation theory, with the ions held, on the structure from r²SCAN", "program": "dft", "known_error": "In our tests of HSE06 on 19 crystals without moments, the electronic permittivity was typically 2% from the measured one, and at worst 35% too low, but no tested crystal was molecular or hydrogen-bonded."}, "notes": ["The indices and the reflectance, at normal incidence, hold well below the gap and above the vibrations, and the polarisability is by Clausius and Mossotti's relation. A single permittivity is a mean over directions, and the single index and the reflectance follow from the mean electronic permittivity. The principal indices are listed lowest first, and the birefringence is their spread.", "Tensors have x along a and y in the plane of a and b, and a Born tensor is that of the atom at its site's listed position, with a row for each direction of the field.", "The structure's stability wasn't tested in HSE06.", "The remaining notes are on the crystal's structure and ground state.", "The gap in r²SCAN is typically 20 to 30% too narrow, by our tests."], "structure": {"cell": {"a": 4.502, "b": 4.332, "c": 11.414}, "sites": [["Cs", "4c", 0.2466, 0.25, 0.1117], ["O", "4c", 0.222, 0.25, 0.844], ["H", "4c", 0.377, 0.25, 0.7849]], "relaxed_in": "r²SCAN", "starting_structure": "a calculated one from the Materials Cloud three-dimensional crystals database, as copied in the data set Massive Atomic Diversity"}, "values": {"electronic_permittivity": 2.68, "refractive_index": 1.64, "principal_refractive_indices": [1.634, 1.637, 1.642], "birefringence": 0.008, "reflectance_below_the_gap": 0.058, "electronic_polarisability_Å3_per_formula_unit": 4.77, "electronic_permittivity_tensor": [[2.67, 0, 0], [0, 2.7, 0], [0, 0, 2.68]], "born_charges_e": [{"site": "Cs", "mean": 1.32, "tensor": [[1.32, 0, -0.04], [0, 1.33, 0], [-0.04, 0, 1.31]]}, {"site": "O", "mean": -1.64, "tensor": [[-1.72, 0, -0.07], [0, -1.6, 0], [-0.05, 0, -1.61]]}, {"site": "H", "mean": 0.32, "tensor": [[0.4, 0, -0.1], [0, 0.27, 0], [-0.11, 0, 0.31]]}]}, "ground_state": {"method": "r²SCAN", "program": "dft", "energy_above_hull_meV_per_atom": 0, "magnetic_order": "none"}, "run_times": {"this_property": ["HSE06 single point (12 atoms, 12 k-points): 8 s on 16 vCPUs (AMD EPYC).", "HSE06 DFPT permittivity and Born charges with their ground state (12 atoms, 12 k-points, 48-point k-mesh for the field's response in a reduced basis, 256-point k-mesh for the sum of the electric susceptibility, 18-point k-mesh for the exact exchange in that response): 10 min on 32 vCPUs (AMD EPYC).", "Together these used 5.5 vCPU-hours."]}}